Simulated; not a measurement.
{"formula": "La(SeO4)Cl", "space_group": "C2/m", "property": "relaxed structure and formation energy", "method": {"name": "r²SCAN", "program": "dft", "known_error": "On oxides and halides in our tests, it missed measured formation enthalpies by 0.07 eV per atom and volumes by 1% on average. Its competing phases and elements may have used any of our builds. Put on one zero, their energies agreed within 0.13 meV per atom in nine of ten, but about one magnetic run in fifty ended in another state."}, "notes": ["A learned potential took the relaxation's first steps, and DFT finished it. No distortion of lower symmetry was looked for, except any that an order of spins or orbitals brings, so the crystal may be unstable against one.", "The hull is built from a list of measured and predicted phases of these elements, in the same method. Most of those were relaxed by a learned potential and then loosely by DFT, which in a few left the potential's cell as it was.", "A label such as O1 counts that element's sites, in the structure's order.", "The formation energy is relative to double hcp La, trigonal Se, Cl₂ molecules and O₂ molecules.", "Our list of phases has no other structure of this formula, so none was compared.", "The gap in r²SCAN is typically 20 to 30% too narrow, by our tests."], "values": {"formation_energy_eV_per_atom": -1.947, "energy_above_hull_meV_per_atom": 0, "cohesive_energy_eV_per_atom": 4.68, "band_gap_eV": 3.84, "gap_is_direct": false, "least_direct_gap_eV": 3.86, "density_g_per_cm3": 4.13, "volume_Å3_per_atom": 18.21, "magnetic_order": "none", "dimensions_of_bonding": 3, "is_polar": false, "nearest_neighbours_Å": {"Se–O": 1.62, "La–O": 2.44, "La–Cl": 2.81}, "neighbours": {"La": "6 O at 2.44 to 2.68 Å and 2 Cl at 2.81 and 2.87 Å", "Se": "4 O (2 at 1.62 and 2 at 1.67 Å) [SeO₄ tetrahedron, angles 101 to 112°]", "Cl": "2 La at 2.81 and 2.87 Å (107° apart)", "O1": "1 Se at 1.62 Å and 1 La at 2.44 Å", "O2": "1 Se at 1.62 Å and 1 La at 2.49 Å", "O3": "1 Se at 1.67 Å and 2 La at 2.47 and 2.68 Å"}, "lowest_mixture_of_other_formulas": [{"formula": "La2(SeO4)3", "space_group": "C2/c", "share_of_atoms": 0.809, "formation_energy_eV_per_atom": -1.741, "structure_is_by_analogy": true}, {"formula": "LaCl3", "space_group": "P6_3/m", "share_of_atoms": 0.191, "formation_energy_eV_per_atom": -2.794, "structure_is_from": "the Materials Project"}], "energy_above_that_mixture_meV_per_atom": -5}, "structure": {"cell": {"a": 10.283, "b": 7.422, "c": 6.891, "beta": 104.22}, "sites": [["La", "4i", 0.2252, 0, 0.1391], ["Se", "4i", 0.3645, 0, 0.7371], ["Cl", "4i", 0.0252, 0, 0.7654], ["O", "4i", 0.2823, 0, 0.5038], ["O", "4i", 0.4749, 0, 0.239], ["O", "8j", 0.1826, 0.3275, 0.1415]], "relaxed_in": "r²SCAN", "before_relaxation": {"source": "a calculated one from the Alexandria database", "space_group": "C2/m", "cell": {"a": 10.362, "b": 7.495, "c": 6.958, "beta": 104.4}, "sites": [["La", "4i", 0.2241, 0, 0.1368], ["Se", "4i", 0.3631, 0, 0.7351], ["Cl", "4i", 0.0229, 0, 0.7686], ["O", "4i", 0.2809, 0, 0.4994], ["O", "4i", 0.4745, 0, 0.2385], ["O", "8j", 0.1858, 0.3268, 0.1428]]}}, "notes_on_the_results": {"notes": ["Through its 2 Cl and 6 O, La shares edges with 3 La and 1 Se, and corners with 4 Se. Through its 4 O, Se shares an edge with 1 La, and corners with 4 La.", "The relaxed crystal is itself among the listed phases, one from Alexandria.", "No moments survive from a start with parallel spins.", "The band gap is indirect, from Γ to the zone-boundary point k = (1, 0, 0). The least direct gap lies at the zone-boundary point k = (1, 0, 0). Here k is in the reciprocal axes of the conventional cell."]}, "run_times": {"relaxation_and_ground_state": ["The learned potential PET-MAD, first guess at the structure, which DFT may not use (14 atoms): 11 s on 4 vCPUs (AMD EPYC).", "r²SCAN single point, 2 runs (14 atoms): 10 s (45 k-points, spin-polarised) and 23 s (160 k-points) on 4 vCPUs.", "r²SCAN relaxation (14 atoms, 45 k-points, 6 steps): 9 s on 16 vCPUs (AMD EPYC).", "r²SCAN single point with band energies (14 atoms, 45 k-points, bands at 77 k-points): 7 s on 16 vCPUs (Intel Xeon).", "r²SCAN single point with band energies (14 atoms, 45 k-points, bands at 17 k-points): 15 s on 4 vCPUs (Intel Xeon).", "Together these used 8.2 vCPU-minutes."]}}